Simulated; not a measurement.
{"formula": "RbLiBe2Br6", "space_group": "R-3", "property": "refractive index and optical absorption", "method": {"name": "r²SCAN+rVV10 by independent particles, moved to HSE06's gap, without excitons, local fields, phonons or spin–orbit coupling", "program": "dft", "known_error": "In our tests on 54 crystals with direct gaps over 1.2 eV, it missed the refractive index measured below the gap by 3% on average, while Abbe numbers were about a quarter too high, and absorption near the edge was often only half the measured."}, "notes": ["The onsets rest on HSE06's gap, which is too narrow in such halides, and leave out excitons, which lower a real edge and so take back part of that error. In our tests on five, that gap lay from 1.5 eV under the measured edge of absorption to 0.3 above it.", "The remaining notes are on the crystal's structure and ground state.", "The gap of a halide in r²SCAN+rVV10 is typically 25 to 35% too narrow, by our tests."], "caution": "Some of these results are doubtful; see the notes after them.", "values": {"refractive_index_at_long_wavelengths": 1.68, "electronic_permittivity": 2.82, "refractive_index_at_589_nm": 1.71, "refractive_index_at_589_nm_by_polarisation": {"across c": 1.74, "along c": 1.64}, "birefringence_at_long_wavelengths": 0.089, "birefringence_at_589_nm": 0.095, "abbe_number": 39, "onset_of_direct_absorption_at_1_per_μm_eV": 6.09, "onset_above_band_gap_eV": 0.05, "onset_of_direct_absorption_at_10_per_μm_eV": 6.63, "direct_absorption_at_589_nm_per_μm": 0, "efficiency_of_an_ideal_solar_cell_0.5_μm_thick_by_direct_absorption_percent": 0.0}, "structure": {"cell": {"a": 6.89, "c": 22.255}, "sites": [["Rb", "3a", 0, 0, 0], ["Li", "3b", 0, 0, 0.5], ["Be", "6c", 0, 0, 0.236], ["Br", "18f", 0.0107, 0.3918, 0.9066]], "relaxed_in": "r²SCAN+rVV10", "starting_structure": "a calculated one from the Alexandria database"}, "ground_state": {"method": "r²SCAN+rVV10", "program": "dft", "energy_above_hull_meV_per_atom": 72, "magnetic_order": "none"}, "notes_on_the_results": {"notes": ["Every transition is moved up by 0.65 eV, which makes the least direct gap 6.05 eV, as in HSE06. That is also its band gap, to within 0.02 eV.", "The transition across r²SCAN+rVV10's least direct gap, at Γ, is allowed: its Kane energy 2|p|²/m is 4.44 eV, as a mean over polarisations (6.7 across c and 0.00 along c). That is summed over the 2 transitions within about 0.03 eV of the lowest.", "Some polarisation reaches 1 per μm at 6.07 eV, and at 6.32 eV all of them do, a spread of 0.25 eV. By axis, it is first reached at 6.07 eV across c and 6.32 eV along c.", "Up to 13 eV, the mean ε₂, smoothed by 0.1 eV, has peaks of 3.2 at 7.2 eV, 4.2 at 8.8 eV and 5.1 at 10.4 eV.", "Spin–orbit coupling, which is left out, narrows the band gap by 0.09 eV, and may move the onsets by as much."]}, "run_times": {"this_property": ["HSE06 single point with band energies (10 atoms, 25 k-points, bands at 4 k-points): 19 s on 16 vCPUs (Intel Xeon).", "r²SCAN+rVV10 single point with independent-particle optics (10 atoms, 4×4×4 k-mesh, 83 bands, k·p interpolation between the k-points): 39 s on 4 vCPUs (Intel Xeon).", "r²SCAN+rVV10 single point with independent-particle optics (10 atoms, 4×4×4 k-mesh, 1 k-point for the optics, 30 empty bands): 34 s on 4 vCPUs (Intel Xeon).", "Together these used 9.9 vCPU-minutes."]}}